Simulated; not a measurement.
{"material": "amorphous Al₂Mg₂O₅ on monolayer MoSe₂", "family": "amorphous insulators on monolayer channels", "design": {"channel": "MoSe2", "host": "Mg", "guest": "Al", "share": 0.5, "nitrogen": 0}, "what": "one periodic stack of amorphous Al₂Mg₂O₅ and monolayer MoSe₂, with two interfaces", "formula": "Al34Mg34Mo12H8O89Se24", "method": "A stack is periodic, with one perfect trigonal prismatic sheet of 12 formula units between the two faces of a film of the insulator. The film was melted and quenched alone by the learned potential PET-MAD, with every mass set to 25 u, and four hydrogens on each face, which extra anions balance (two H₂O in an oxide). Restraints kept it within 21 Å, the anions apart, and each hydrogen on an anion near its face. That potential, with D3's dispersion, laid the sheet on the film and set the stack's height. Then r²SCAN+rVV10 relaxed its atoms for up to about eight steps at Γ, and r²SCAN at one other k-point lined up the sheet and the film's middle by the potentials at their atoms. The insulator's edges are medians over 6 cells of the glass alone, which PET-MAD quenched and r²SCAN relaxed. They are from PBE0 with 1/ε∞ of exact exchange, in one snapshot of PET-MAD's zero-point and 300 K vibrations. The sheet is cut from the 2H crystal, as r²SCAN+rVV10 relaxes that. Its edges are the free sheet's in HSE06, each moved as spin–orbit coupling moves r²SCAN's. The code is our DFT code, but for the crystal, the spin–orbit shifts and the glass's ε∞, which are VASP's.", "check_against_measurements": {"summary": "This method failed its check, against 20 barriers for holes by photoemission on MoS₂ and WS₂ of one or more layers. A change of insulator was 1.31 eV off (root mean square), where 0.5 was allowed and predicting no change gives 1.28. The values were 1.0 eV off, and the worst, one each of TiO₂ and ZnO, 2.5 eV. Three changes of channel on silica were 0.95 eV off, against 0.57. Six conduction edges by internal photoemission were from 0.4 eV too low to 1.4 eV too high. These figures are from before hydrogen was tethered to the anions in the melt. The channel's gap, which the barrier for electrons subtracts, is unchecked, as are the density, the permittivity and the bonds.", "properties": {}}, "caveats": ["The barriers rest on the dipoles of the film's faces, which the potential and the assumed amount of hydrogen set, and the standard errors leave that out. The potential feels no long-range field, and nothing keeps a film unpolarised. So a stack's barriers are for the film's middle, between faces whose own can differ by 2 eV. An insulator that is grown on a sheet may meet it quite differently, and its screening of the sheet's gap isn't included.", "A stack has a gap if r²SCAN gives it over 0.3 eV at its one k-point. The others are averaged in, and the mean is unsound if they are the majority.", "By our own rule, a cell is partly crystallised if its cations' strongest Bragg peak is over half a perfect crystal's. Glassy ones have 0.15 to 0.4 of it, and some lie between.", "The hybrid's gaps of these glasses can miss those of real films by about 2 eV either way. Silica's is 9.9 eV against a measured 8.9 (Afanas'ev and Stesmans, 2000).", "The quick quench leaves defects in some films, such as molecules of water, or silicon with under four anions."], "this_stack": {"electron_barrier_ev": 2.693, "hole_barrier_ev": 2.104, "r2scan_gap_at_one_k_point_ev": 1.618}, "mean_of_all_stacks": {"electron_barrier_ev": 2.383, "hole_barrier_ev": 2.412, "percent_with_a_gap": 100.0}, "partly_crystallised": false, "strongest_bragg_peak_of_the_cations": 0.204, "closest_pair_across_without_hydrogen": {"atoms": "Se–O", "angstrom": 3.01}, "hydrogens_on_no_anion": 0, "oxygens_with_two_or_more_hydrogens": 0, "quench_ps": 14.1, "structure_from_learned_potential": {"lattice_angstrom": [[11.46, 0.0, 0.0], [-5.73, 9.924, 0.0], [0.0, 0.0, 26.768]], "sites_fractional": [["Mo", 0.1531, 0.6678, 0.0684], ["Se", 0.8184, 0.3337, 0.0073], ["Se", 0.8213, 0.3326, 0.1308], ["Mo", 0.3197, 0.9993, 0.0691], ["Se", 0.9843, 0.6663, 0.0078], ["Se", 0.987, 0.6662, 0.1312], ["Mo", 0.1534, 0.1652, 0.0679], ["Se", 0.8194, 0.832, 0.0075], ["Se", 0.8182, 0.8329, 0.1314], ["Mo", 0.3171, 0.4981, 0.0682], ["Se", 0.9852, 0.1647, 0.0061], ["Se", 0.9849, 0.1642, 0.1281], ["Mo", 0.486, 0.8349, 0.069], ["Se", 0.1525, 0.5005, 0.0059], ["Se", 0.1522, 0.5008, 0.1292], ["Mo", 0.4857, 0.3322, 0.0697], ["Se", 0.1523, 0.9971, 0.007], ["Se", 0.1531, 0.0004, 0.1306], ["Mo", 0.6536, 0.6654, 0.0696], ["Se", 0.3206, 0.3327, 0.0065], ["Se", 0.3171, 0.3324, 0.1304], ["Mo", 0.8167, 0.9976, 0.0684], ["Se", 0.4867, 0.6664, 0.0084], ["Se", 0.4836, 0.6649, 0.1296], ["Mo", 0.6529, 0.166, 0.0692], ["Se", 0.3201, 0.8338, 0.0066], ["Se", 0.3189, 0.8327, 0.1309], ["Mo", 0.8193, 0.4994, 0.0698], ["Se", 0.4866, 0.1667, 0.0075], ["Se", 0.4862, 0.1659, 0.1312], ["Mo", 0.9857, 0.8323, 0.0696], ["Se", 0.6526, 0.498, 0.0083], ["Se", 0.6523, 0.499, 0.1317], ["Mo", 0.9861, 0.3335, 0.0678], ["Se", 0.652, 0.9998, 0.0066], ["Se", 0.6527, 0.9995, 0.1312], ["Mg", 0.3133, 0.5512, 0.6052], ["O", 0.2851, 0.1262, 0.4438], ["O", 0.9699, 0.872, 0.8296], ["O", 0.182, 0.0368, 0.6574], ["Al", 0.3105, 0.2816, 0.7965], ["Al", 0.5166, 0.0044, 0.3858], ["Mg", 0.5504, 0.5794, 0.8561], ["O", 0.9273, 0.7288, 0.3548], ["O", 0.7487, 0.1953, 0.6816], ["Al", 0.646, 0.7677, 0.7476], ["O", 0.3714, 0.1585, 0.2699], ["O", 0.3318, 0.4373, 0.2886], ["Al", 0.2957, 0.837, 0.5903], ["O", 0.6982, 0.5105, 0.5039], ["O", 0.1003, 0.4449, 0.3194], ["O", 0.5459, 0.931, 0.8218], ["O", 0.6317, 0.7361, 0.8103], ["Mg", 0.7824, 0.7039, 0.4888], ["O", 0.2355, 0.5238, 0.6731], ["Al", 0.173, 0.9579, 0.809], ["O", 0.0079, 0.3079, 0.7284], ["O", 0.7353, 0.5161, 0.3889], ["Mg", 0.8544, 0.1166, 0.7251], ["O", 0.507, 0.2121, 0.5069], ["O", 0.7972, 0.5325, 0.8296], ["O", 0.9496, 0.0279, 0.7537], ["Al", 0.9457, 0.0418, 0.3], ["O", 0.0016, 0.5841, 0.5442], ["Mg", 0.363, 0.879, 0.8021], ["O", 0.7079, 0.5749, 0.6354], ["Mg", 0.6059, 0.7943, 0.6482], ["Al", 0.8531, 0.8765, 0.5725], ["Mg", 0.0543, 0.8556, 0.3075], ["Al", 0.8253, 0.2867, 0.6261], ["O", 0.4218, 0.3995, 0.4706], ["Mg", 0.2362, 0.9421, 0.4186], ["O", 0.6828, 0.9298, 0.7285], ["Al", 0.4295, 0.7608, 0.4173], ["O", 0.4338, 0.0037, 0.5807], ["O", 0.8168, 0.4562, 0.7353], ["O", 0.5091, 0.7201, 0.8893], ["O", 0.7765, 0.0075, 0.2949], ["O", 0.7887, 0.7452, 0.7332], ["O", 0.3445, 0.0374, 0.7908], ["Al", 0.3273, 0.2322, 0.6679], ["O", 0.5829, 0.916, 0.6082], ["Mg", 0.3366, 0.2803, 0.313], ["Al", 0.258, 0.6812, 0.6996], ["Mg", 0.3272, 0.4955, 0.4888], ["Mg", 0.6519, 0.4394, 0.7844], ["O", 0.1699, 0.2485, 0.6593], ["O", 0.7206, 0.8301, 0.529], ["Mg", 0.8758, 0.7003, 0.8675], ["O", 0.185, 0.1235, 0.8239], ["Mg", 0.6594, 0.1871, 0.4777], ["Mg", 0.1378, 0.8462, 0.6782], ["O", 0.385, 0.6383, 0.3719], ["Mg", 0.8804, 0.6053, 0.5946], ["O", 0.5048, 0.6316, 0.599], ["O", 0.7961, 0.8486, 0.6358], ["Mg", 0.4706, 0.6219, 0.3101], ["O", 0.8996, 0.7599, 0.5511], ["O", 0.7444, 0.773, 0.4243], ["Mg", 0.6366, 0.3239, 0.369], ["Al", 0.9277, 0.5536, 0.6896], ["Mg", 0.9858, 0.0602, 0.8367], ["O", 0.15, 0.8515, 0.5902], ["O", 0.0926, 0.904, 0.7447], ["O", 0.8826, 0.4579, 0.6352], ["O", 0.2239, 0.307, 0.3936], ["O", 0.9691, 0.4921, 0.3914], ["O", 0.0956, 0.202, 0.3058], ["Mg", 0.8175, 0.1679, 0.8477], ["Al", 0.611, 0.0067, 0.7643], ["O", 0.0111, 0.0314, 0.5746], ["O", 0.314, 0.7161, 0.7604], ["Al", 0.3366, 0.0048, 0.3021], ["Mg", 0.116, 0.0862, 0.7171], ["O", 0.6039, 0.1658, 0.4083], ["O", 0.5265, 0.6699, 0.7046], ["O", 0.2177, 0.9773, 0.3478], ["O", 0.2451, 0.3894, 0.776], ["Mg", 0.4946, 0.0073, 0.6568], ["O", 0.3144, 0.2082, 0.7354], ["Mg", 0.5182, 0.7646, 0.5484], ["Mg", 0.6848, 0.1112, 0.2971], ["Al", 0.9374, 0.3722, 0.3433], ["Mg", 0.3718, 0.4966, 0.7195], ["Mg", 0.1294, 0.657, 0.7853], ["Mg", 0.4852, 0.2004, 0.5883], ["Mg", 0.2171, 0.4813, 0.3814], ["O", 0.6258, 0.0094, 0.5033], ["O", 0.4884, 0.0086, 0.728], ["O", 0.938, 0.9068, 0.2693], ["O", 0.6927, 0.2069, 0.5822], ["O", 0.9443, 0.0227, 0.3674], ["Al", 0.6302, 0.857, 0.8517], ["Al", 0.6013, 0.0368, 0.5647], ["O", 0.5847, 0.266, 0.7564], ["Mg", 0.7355, 0.8204, 0.2635], ["Mg", 0.1379, 0.54, 0.5329], ["O", 0.2815, 0.1339, 0.5606], ["Al", 0.8045, 0.7216, 0.6682], ["O", 0.0039, 0.2352, 0.8345], ["Mg", 0.6649, 0.8765, 0.4678], ["O", 0.6725, 0.7198, 0.3278], ["Al", 0.4318, 0.1323, 0.7377], ["O", 0.7897, 0.9899, 0.8641], ["O", 0.8151, 0.3216, 0.8801], ["O", 0.4452, 0.1661, 0.6642], ["O", 0.4953, 0.0226, 0.3195], ["O", 0.1553, 0.4816, 0.4571], ["Al", 0.932, 0.8685, 0.7656], ["O", 0.3077, 0.8197, 0.6577], ["O", 0.0718, 0.3426, 0.2236], ["Al", 0.1473, 0.0054, 0.5932], ["Al", 0.0785, 0.3585, 0.7903], ["O", 0.1776, 0.8092, 0.829], ["O", 0.9487, 0.7092, 0.6634], ["O", 0.0919, 0.6426, 0.7126], ["Al", 0.7347, 0.2803, 0.7347], ["Al", 0.1605, 0.3704, 0.2777], ["Mg", 0.8571, 0.5014, 0.4971], ["Al", 0.0614, 0.1918, 0.3748], ["O", 0.9681, 0.2717, 0.3913], ["Al", 0.9844, 0.3865, 0.4397], ["O", 0.2142, 0.869, 0.2646], ["Mg", 0.7451, 0.8981, 0.3678], ["O", 0.7762, 0.2948, 0.3202], ["O", 0.4766, 0.414, 0.814], ["Al", 0.5407, 0.5035, 0.6193], ["O", 0.032, 0.4787, 0.8121], ["Al", 0.9103, 0.4841, 0.8512], ["O", 0.4265, 0.411, 0.6667], ["O", 0.3633, 0.8714, 0.4088], ["Al", 0.9154, 0.6092, 0.3982], ["O", 0.2308, 0.9139, 0.4925], ["Mg", 0.0996, 0.2334, 0.584], ["Al", 0.0952, 0.3486, 0.6726], ["Al", 0.7515, 0.6745, 0.3734], ["O", 0.2134, 0.4208, 0.5526], ["O", 0.4582, 0.3093, 0.3666], ["Al", 0.5354, 0.3837, 0.5117], ["O", 0.3033, 0.698, 0.5657], ["Al", 0.3585, 0.287, 0.4191], ["O", 0.5042, 0.379, 0.5755], ["O", 0.7068, 0.6455, 0.9017], ["O", 0.9971, 0.6283, 0.8913], ["O", 0.9481, 0.676, 0.4576], ["O", 0.5453, 0.7336, 0.2493], ["Mg", 0.0629, 0.7708, 0.5193], ["O", 0.5994, 0.9082, 0.4], ["O", 0.4587, 0.7065, 0.476], ["O", 0.8492, 0.3359, 0.478], ["Al", 0.3246, 0.0883, 0.5032], ["O", 0.9811, 0.2872, 0.621], ["O", 0.7534, 0.1672, 0.7776], ["H", 0.3652, 0.1566, 0.234], ["H", 0.4979, 0.7146, 0.2181], ["H", 0.224, 0.843, 0.2314], ["H", 0.0721, 0.2839, 0.1981], ["H", 0.7439, 0.3132, 0.9014], ["H", 0.7009, 0.6983, 0.9283], ["H", 0.484, 0.7251, 0.9231], ["H", 0.0849, 0.6981, 0.8778]]}, "structure_after_r2scan": {"lattice_angstrom": [[11.46, 0.0, 0.0], [-5.73, 9.924, 0.0], [0.0, 0.0, 26.768]], "sites_fractional": [["Mo", 0.0671, 0.6545, 0.0652], ["Se", 0.7334, 0.3223, 0.004], ["Se", 0.7343, 0.3223, 0.1277], ["Mo", 0.2338, 0.9883, 0.0654], ["Se", 0.9005, 0.6552, 0.0037], ["Se", 0.9012, 0.655, 0.1279], ["Mo", 0.0678, 0.1545, 0.0652], ["Se", 0.7342, 0.8226, 0.0047], ["Se", 0.7351, 0.8221, 0.1283], ["Mo", 0.2319, 0.4872, 0.0658], ["Se", 0.9002, 0.1551, 0.0034], ["Se", 0.9013, 0.1556, 0.1273], ["Mo", 0.401, 0.8225, 0.0661], ["Se", 0.0669, 0.4882, 0.0028], ["Se", 0.0668, 0.4892, 0.1278], ["Mo", 0.4017, 0.322, 0.0653], ["Se", 0.067, 0.9875, 0.0031], ["Se", 0.0684, 0.9891, 0.1278], ["Mo", 0.5674, 0.6546, 0.0663], ["Se", 0.2342, 0.3218, 0.0031], ["Se", 0.2358, 0.3213, 0.1268], ["Mo", 0.7339, 0.9888, 0.0661], ["Se", 0.3997, 0.6544, 0.0048], ["Se", 0.3989, 0.654, 0.1278], ["Mo", 0.5673, 0.1546, 0.0659], ["Se", 0.2343, 0.8215, 0.0033], ["Se", 0.2332, 0.8214, 0.1275], ["Mo", 0.7335, 0.4892, 0.0658], ["Se", 0.4012, 0.1548, 0.0033], ["Se", 0.4003, 0.1548, 0.1276], ["Mo", 0.9016, 0.8221, 0.066], ["Se", 0.5674, 0.4892, 0.0035], ["Se", 0.567, 0.4878, 0.1282], ["Mo", 0.9015, 0.3229, 0.0656], ["Se", 0.5677, 0.9883, 0.0037], ["Se", 0.5674, 0.9888, 0.1283], ["Mg", 0.3327, 0.5526, 0.606], ["O", 0.3001, 0.1254, 0.4443], ["O", 0.9905, 0.8755, 0.831], ["O", 0.2036, 0.0414, 0.6583], ["Al", 0.3326, 0.2852, 0.7984], ["Al", 0.5293, 0.0024, 0.3857], ["Mg", 0.5711, 0.5833, 0.8572], ["O", 0.9432, 0.7305, 0.3544], ["O", 0.7723, 0.2021, 0.6844], ["Al", 0.6675, 0.7727, 0.7493], ["O", 0.3842, 0.1592, 0.2706], ["O", 0.3454, 0.4357, 0.2872], ["Al", 0.3157, 0.8393, 0.5917], ["O", 0.7141, 0.5118, 0.5023], ["O", 0.1174, 0.4479, 0.3166], ["O", 0.5668, 0.936, 0.8241], ["O", 0.6546, 0.7415, 0.8123], ["Mg", 0.8005, 0.7062, 0.4888], ["O", 0.2564, 0.5276, 0.6746], ["Al", 0.196, 0.9638, 0.8105], ["O", 0.0309, 0.3152, 0.7312], ["O", 0.7536, 0.517, 0.3884], ["Mg", 0.8771, 0.1228, 0.7279], ["O", 0.5247, 0.2134, 0.5062], ["O", 0.8213, 0.533, 0.8343], ["O", 0.9721, 0.033, 0.7556], ["Al", 0.9537, 0.0392, 0.2981], ["O", 0.0189, 0.5842, 0.5444], ["Mg", 0.3845, 0.8843, 0.8023], ["O", 0.7269, 0.5757, 0.6367], ["Mg", 0.6245, 0.7946, 0.6483], ["Al", 0.8715, 0.8775, 0.5729], ["Mg", 0.068, 0.8594, 0.3075], ["Al", 0.8454, 0.291, 0.6283], ["O", 0.4365, 0.3981, 0.4699], ["Mg", 0.2491, 0.9401, 0.4192], ["O", 0.7055, 0.9358, 0.7319], ["Al", 0.4441, 0.7589, 0.4173], ["O", 0.4535, 0.006, 0.5816], ["O", 0.8417, 0.4637, 0.7384], ["O", 0.5392, 0.7284, 0.8939], ["O", 0.7842, 0.0032, 0.2933], ["O", 0.8103, 0.7503, 0.7347], ["O", 0.3673, 0.0435, 0.7925], ["Al", 0.3477, 0.2349, 0.6693], ["O", 0.6038, 0.9179, 0.6082], ["Mg", 0.3547, 0.2837, 0.3142], ["Al", 0.2797, 0.6853, 0.701], ["Mg", 0.3451, 0.4962, 0.4894], ["Mg", 0.6765, 0.4435, 0.7881], ["O", 0.1885, 0.2511, 0.662], ["O", 0.7399, 0.8322, 0.5288], ["Mg", 0.898, 0.7046, 0.8695], ["O", 0.2077, 0.1281, 0.8264], ["Mg", 0.6764, 0.1879, 0.4765], ["Mg", 0.1588, 0.8501, 0.6795], ["O", 0.4009, 0.6371, 0.3715], ["Mg", 0.9036, 0.6098, 0.5961], ["O", 0.5245, 0.6332, 0.5993], ["O", 0.8145, 0.8483, 0.6362], ["Mg", 0.4843, 0.6196, 0.3095], ["O", 0.918, 0.7608, 0.5514], ["O", 0.7605, 0.7737, 0.4235], ["Mg", 0.655, 0.3249, 0.3691], ["Al", 0.9492, 0.5589, 0.6915], ["Mg", 0.0082, 0.0651, 0.8376], ["O", 0.1689, 0.8524, 0.5917], ["O", 0.1154, 0.9097, 0.7463], ["O", 0.9043, 0.4627, 0.6373], ["O", 0.241, 0.3017, 0.3887], ["O", 0.9896, 0.4961, 0.3904], ["O", 0.0995, 0.2017, 0.3024], ["Mg", 0.8419, 0.1744, 0.8504], ["Al", 0.6334, 0.0135, 0.7667], ["O", 0.03, 0.0323, 0.5757], ["O", 0.3348, 0.7201, 0.762], ["Al", 0.3498, 0.0056, 0.3027], ["Mg", 0.1369, 0.0915, 0.7179], ["O", 0.6208, 0.1642, 0.4072], ["O", 0.5486, 0.6738, 0.706], ["O", 0.2318, 0.9799, 0.3483], ["O", 0.2691, 0.3944, 0.7782], ["Mg", 0.5146, 0.0122, 0.6583], ["O", 0.3366, 0.2137, 0.737], ["Mg", 0.537, 0.7672, 0.5491], ["Mg", 0.6983, 0.1124, 0.2987], ["Al", 0.9562, 0.3765, 0.342], ["Mg", 0.3938, 0.499, 0.7203], ["Mg", 0.15, 0.6624, 0.7866], ["Mg", 0.505, 0.203, 0.5891], ["Mg", 0.2329, 0.4789, 0.3798], ["O", 0.6464, 0.0137, 0.5039], ["O", 0.5108, 0.0136, 0.7297], ["O", 0.9485, 0.9051, 0.2675], ["O", 0.7105, 0.2094, 0.5851], ["O", 0.9557, 0.022, 0.3652], ["Al", 0.653, 0.8632, 0.8532], ["Al", 0.6215, 0.0404, 0.5656], ["O", 0.6071, 0.2721, 0.7579], ["Mg", 0.7458, 0.8167, 0.2627], ["Mg", 0.1566, 0.5417, 0.534], ["O", 0.3009, 0.1345, 0.5611], ["Al", 0.8227, 0.7225, 0.6696], ["O", 0.0275, 0.2407, 0.8367], ["Mg", 0.6817, 0.8782, 0.4679], ["O", 0.6861, 0.7168, 0.327], ["Al", 0.4542, 0.138, 0.7391], ["O", 0.812, 0.9951, 0.8668], ["O", 0.8453, 0.3285, 0.8858], ["O", 0.4658, 0.1697, 0.6656], ["O", 0.5079, 0.0219, 0.3195], ["O", 0.1737, 0.4806, 0.4564], ["Al", 0.9543, 0.8729, 0.767], ["O", 0.3301, 0.8234, 0.659], ["O", 0.0961, 0.3482, 0.2179], ["Al", 0.167, 0.0071, 0.5943], ["Al", 0.1033, 0.365, 0.7928], ["O", 0.1995, 0.8146, 0.8311], ["O", 0.9687, 0.7135, 0.665], ["O", 0.1141, 0.6486, 0.7138], ["Al", 0.7583, 0.2876, 0.7371], ["Al", 0.1748, 0.3707, 0.2749], ["Mg", 0.8738, 0.5031, 0.4974], ["Al", 0.075, 0.1906, 0.372], ["O", 0.9892, 0.2768, 0.3898], ["Al", 0.003, 0.3899, 0.4389], ["O", 0.227, 0.8704, 0.265], ["Mg", 0.7565, 0.8945, 0.367], ["O", 0.794, 0.2974, 0.3197], ["O", 0.4991, 0.4166, 0.8169], ["Al", 0.5606, 0.5048, 0.6193], ["O", 0.06, 0.4868, 0.8164], ["Al", 0.9387, 0.4904, 0.8561], ["O", 0.445, 0.4134, 0.6665], ["O", 0.3763, 0.8686, 0.4083], ["Al", 0.9332, 0.6114, 0.3979], ["O", 0.2491, 0.9143, 0.493], ["Mg", 0.1186, 0.235, 0.586], ["Al", 0.1153, 0.3527, 0.6747], ["Al", 0.7673, 0.6742, 0.373], ["O", 0.2321, 0.4224, 0.5535], ["O", 0.4769, 0.3095, 0.3669], ["Al", 0.5521, 0.3843, 0.511], ["O", 0.3225, 0.7, 0.5668], ["Al", 0.3741, 0.2848, 0.4187], ["O", 0.5237, 0.3814, 0.575], ["O", 0.7284, 0.6493, 0.9039], ["O", 0.0233, 0.6371, 0.896], ["O", 0.9668, 0.6778, 0.4574], ["O", 0.5571, 0.7237, 0.2464], ["Mg", 0.0817, 0.772, 0.5199], ["O", 0.613, 0.9072, 0.3999], ["O", 0.4756, 0.7072, 0.4761], ["O", 0.8661, 0.3381, 0.4764], ["Al", 0.3423, 0.0888, 0.5035], ["O", 0.0012, 0.291, 0.6232], ["O", 0.7754, 0.1739, 0.7805], ["H", 0.3755, 0.1571, 0.2348], ["H", 0.5052, 0.7059, 0.2165], ["H", 0.2346, 0.8438, 0.2318], ["H", 0.0584, 0.2611, 0.2027], ["H", 0.7648, 0.3186, 0.9012], ["H", 0.7175, 0.7112, 0.9249], ["H", 0.4738, 0.7304, 0.9156], ["H", 0.1086, 0.7071, 0.8806]]}, "definitions": "The barrier for holes is the channel's valence edge less the insulator's, and that for electrons is the insulator's conduction edge less the channel's. By our own rule, the glass's valence edge passes over one filled level for every 20 anions, which in oxides usually puts it 0.2 to 0.7 eV under the highest, and with nitrogen can put it further. Its conduction edge passes over up to as many empty levels that are spread over fewer than ten atoms.", "run_times": ["r²SCAN and HSE06 on the channel in our DFT code, 2 runs (3 to 12 atoms): 10 to 58 s each on 16 vCPUs (AMD EPYC).", "melt, quench and vibrations of the glass with PET-MAD, 6 runs (126 atoms): 1,269 to 2,663 s each on 4 vCPUs (AMD EPYC, Intel Xeon).", "r²SCAN relaxation of the glass in our DFT code, 6 runs (126 atoms): 90 to 244 s each on 16 vCPUs (AMD EPYC, Intel Xeon).", "levels of the glass in our DFT code, once with HSE06 and twice with dielectric-dependent PBE0, 6 runs (126 atoms): 185 to 324 s each on 16 vCPUs (AMD EPYC).", "melt and quench of the film with PET-MAD, 16 runs (165 atoms): 1,434 to 2,857 s each on 4 vCPUs (AMD EPYC, Intel Xeon).", "relaxation of the sheet on the film with PET-MAD and D3, 16 runs (201 atoms): 438 to 733 s each on 4 vCPUs (AMD EPYC, Intel Xeon).", "r²SCAN+rVV10 relaxation of the stack in our DFT code, 16 runs (201 atoms): 74 to 218 s each on 16 vCPUs (AMD EPYC, Intel Xeon)."]}